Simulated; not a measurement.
{"formula": "Ba8PtAu3", "space_group": "C222", "property": "Mössbauer parameters", "of": {"nucleus": "197Au"}, "method": {"name": "r²SCAN", "program": "dft", "known_error": "Those of linear gold(I) were 11 to 38% too small, and those of square-planar gold(III) up to 1.9 mm/s off, most of all where the measured one is near zero."}, "notes": ["Spin–orbit coupling is left out, which can move the gradients at and beside Pt and Au. In our tests it moved some heavy elements' by next to nothing, and Bi's in Bi₂Se₃ by over half.", "Where the asymmetry is near 1, the signs and Vzz's axis say little.", "The line was fitted to shifts from −1.47 to +2.45 mm/s, so one outside that range may be further off."], "caution": "Some of these results are doubtful; see the notes after them.", "values": {"sites": {"Au1": {"isomer_shift_mm_per_s": null, "quadrupole_splitting_mm_per_s": -0.22, "Vzz_1e21_V_per_m2": -1.86, "asymmetry": 0.92, "Vzz_axis": "along a"}, "Au2": {"isomer_shift_mm_per_s": null, "quadrupole_splitting_mm_per_s": -0.26, "Vzz_1e21_V_per_m2": -2.36, "asymmetry": 0.54, "Vzz_axis": "at 77° to its shortest bond (to Ba)"}}}, "structure": {"cell": {"a": 9.238, "b": 13.596, "c": 9.347}, "sites": [["Ba", "4g", 0, 0.2303, 0], ["Ba", "4h", 0, 0.2405, 0.5], ["Ba", "8l", 0.2356, 0.0099, 0.2404], ["Pt", "2a", 0, 0, 0], ["Au", "2d", 0, 0, 0.5], ["Au", "4k", 0.25, 0.25, 0.2502]], "relaxed_in": "r²SCAN", "starting_structure": "a calculated one from the Alexandria database"}, "ground_state": {"method": "r²SCAN", "program": "dft", "energy_above_hull_meV_per_atom": 0, "magnetic_order": "none"}, "notes_on_the_results": {"notes": ["The parameters are for atoms at rest. Velocities are for the γ ray of 77.3 keV. The splitting has the sign of eQVzz, for the ground level's tabulated quadrupole moment Q of +547 mb (Stone, IAEA, INDC(NDS)-0833, 2021). A site's number counts its element's sites in the structure's order.", "At Au1 the isomer shift comes out as +8.69 mm/s.", "At Au1, a coarser mesh of k-points changes the quadrupole splitting by 0.03 mm/s.", "At Au2 the isomer shift comes out as +8.76 mm/s.", "At Au2, a coarser mesh of k-points changes the quadrupole splitting by 0.01 mm/s.", "By Löwdin's projections in the DFT code, Au1's d orbitals hold 9.69 electrons, and dxy + dx²−y² − (dxz + dyz)/2 − dz² is −0.01, with z along the axis of Vzz; Au2's d orbitals hold 9.70 electrons, and dxy + dx²−y² − (dxz + dyz)/2 − dz² is 0.00, with z along the axis of Vzz. These counts move charge from anions to cations, so they compare only between sites with like neighbours, and to about 0.03 electron. A positive imbalance makes Vzz more positive, but uneven p orbitals, which aren't counted, often outweigh it.", "The isomer shift is against a source in Pt, from the density at the nucleus by a straight line that is fitted to the measured shifts of 12 sites. It misses those by nearly a fifth of their range, so the shift isn't given as a value."]}, "run_times": {"this_property": ["r²SCAN single point with electric field gradients (12 atoms, 360 k-points): 4.4 min on 4 vCPUs (Intel Xeon).", "r²SCAN single point with electric field gradients on a coarser k-mesh as a check (12 atoms, 180 k-points): 78 s on 4 vCPUs (Intel Xeon).", "r²SCAN single point (12 atoms, 180 k-points): 37 s on 16 vCPUs (AMD EPYC).", "Together these used 33 vCPU-minutes."]}}